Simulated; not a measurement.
{"material": "amorphous La₃₈Hf₂₆Si₁₉Al₁₇ oxide", "family": "amorphous high-κ oxides", "design": {"base": "La", "second": "Al", "second_percent": 17, "third": "Si", "third_percent": 19, "fourth": "Hf", "fourth_percent": 26, "nitrogen": 0}, "nominal_atomic_percent": {"Al": 6.24, "Hf": 9.54, "La": 13.94, "O": 63.3, "Si": 6.97}, "method": "One cell of this glass, which learned potentials quenched from the melt and DFT then relaxed. One cell's values scatter about the glass's. Springs kept the hot anions from pairing. So fast a quench leaves more disorder than a real glass has, and the composition may really crystallise or unmix. VASP then calculated the cells in r²SCAN+rVV10 at one k-point, without spin. A cell counts as relaxed if no force is over 0.15 eV/Å. A learned potential proposes how the ions follow a strain or a field, and directions in which it slides are pinned. That can leave one cell's modulus a fifth too high. The moduli are Voigt's averages, an upper bound. Neighbours are counted within 1.32 times the cation's usual distance to its three nearest anions, and their means are over the cations. The mean bond length averages each kind of bond's median. The formation energy is from the elements' crystals and molecules, whose runs had their own cutoff and k-meshes, with no correction. The electrons' responses are plain r²SCAN's. The spectrum is of independent electrons on a finer mesh, with the empty bands raised by HSE06's shift. Tauc's line is fitted where α is 30,000 to 200,000 per cm, and no gap is given where it ends well below the cells' lowest transitions. The index is at 633 nm, from ε∞ in a finite field, with that spectrum's dispersion.", "check_against_measurements": {"summary": "Against measurements on dense films and bulk glasses of oxides and oxynitrides, this method's mean error, and its root-mean-square error in a change, were: density 1% low and 5% (45 cases); Young's modulus 18% low and 21% (29 cases); index 1% high and 3% (34 cases); dielectric constant κ 3% low and 37% (76 cases); Tauc gap 13% low and 23% (31 cases, and 1 with no value). Over amorphous materials of all sorts, they were 1% high and 2% for 50 bond lengths, and 1% high and 13% for 53 coordination numbers. No formation energy or thermal conductivity was compared.", "properties": {"density": {"bar": "met", "least_change_taken_as_resolved": "12%"}, "Young's modulus": {"bar": "missed, with an error in a change of 21% (23% among films), against a bar of 11% and 64% for predicting no change", "least_change_taken_as_resolved": "26%"}, "refractive index": {"bar": "missed, with an error in a change of 4.1% among films, against a bar of 3.5% and 19% for predicting no change", "least_change_taken_as_resolved": "7%"}, "dielectric constant κ": {"bar": "missed, with an error in a change of 37% (45% among films), against a bar of 15% and 90% for predicting no change", "least_change_taken_as_resolved": "57%"}, "Tauc gap": {"bar": "missed, with an error in a change of 23%, against a bar of 9% and 39% for predicting no change", "least_change_taken_as_resolved": "26%"}, "mean bond length": {"bar": "missed, with an error in a change of 2.7% among films, against a bar of 2% and 22% for predicting no change", "least_change_taken_as_resolved": "4%"}, "mean coordination number": {"bar": "missed, with an error in a change of 13% (15% among films), against a bar of 10% and 69% for predicting no change", "least_change_taken_as_resolved": "17%"}}}, "atoms_in_the_cell": {"Al": 6, "Hf": 9, "La": 14, "O": 62, "Si": 7}, "density_g_per_cm3": 5.792, "youngs_modulus_gpa": 87.451, "mean_coordination": 5.694, "mean_bond_length_angstrom": 2.188, "formation_energy_ev_per_atom": -3.535, "static_dielectric_constant": 15.118, "refractive_index": 1.885, "tauc_gap_ev": 5.776, "bulk_modulus_gpa": 83.93, "shear_modulus_gpa": 32.967, "electronic_dielectric_constant": 3.472, "hse06_gap_between_levels_at_gamma_ev": 5.304, "failures": [], "structure_from_the_learned_potential": {"cubic_cell_side_angstrom": 11.213, "positions_angstrom": {"Al": [[7.305, 2.265, 5.273], [1.217, 7.976, 2.389], [9.897, 1.28, 6.357], [8.422, 6.675, 5.951], [1.212, 0.937, 2.264], [7.487, 3.922, 0.831]], "Hf": [[4.929, 2.515, 10.885], [9.057, 1.443, 2.919], [0.072, 5.935, 4.236], [3.79, 10.45, 1.139], [7.024, 8.715, 0.01], [0.975, 2.212, 4.766], [1.218, 6.391, 9.005], [0.745, 0.587, 8.257], [3.32, 7.595, 11.002]], "La": [[8.712, 10.139, 8.739], [2.426, 4.534, 1.849], [7.071, 3.211, 8.193], [3.108, 9.54, 4.656], [4.551, 2.26, 3.691], [3.568, 2.988, 7.4], [9.771, 6.68, 0.868], [4.744, 7.015, 7.348], [4.716, 10.843, 8.843], [5.724, 6.442, 2.509], [6.754, 10.184, 3.215], [10.059, 2.618, 10.963], [0.202, 9.86, 11.151], [10.573, 9.728, 4.538]], "O": [[1.185, 8.132, 4.132], [1.149, 9.795, 8.82], [2.091, 5.519, 4.264], [7.182, 7.788, 6.659], [0.907, 2.148, 9.612], [10.974, 8.811, 1.904], [4.28, 11.057, 3.036], [10.432, 6.282, 9.296], [8.655, 5.575, 7.285], [2.714, 0.801, 8.031], [9.589, 5.434, 3.139], [3.652, 9.474, 10.511], [10.213, 1.18, 4.645], [2.859, 2.277, 5.377], [10.37, 0.287, 9.789], [9.997, 7.148, 5.299], [4.663, 0.62, 11.189], [1.286, 7.542, 7.425], [1.589, 4.461, 8.523], [8.446, 3.293, 4.354], [10.804, 1.476, 1.808], [4.176, 7.162, 4.757], [0.291, 1.955, 6.772], [6.855, 2.986, 10.592], [5.811, 2.825, 5.952], [7.142, 4.549, 2.506], [8.23, 2.344, 1.402], [1.234, 0.094, 3.818], [9.046, 8.796, 10.673], [6.253, 5.249, 0.288], [5.722, 5.195, 8.763], [1.33, 9.976, 6.222], [10.214, 10.969, 7.13], [7.502, 5.832, 4.694], [3.775, 5.187, 6.357], [1.951, 2.436, 2.867], [2.683, 8.697, 1.716], [3.249, 6.665, 9.238], [0.123, 3.983, 4.686], [9.223, 3.86, 9.043], [4.405, 4.733, 3.718], [5.73, 7.456, 10.203], [8.288, 1.815, 6.673], [9.072, 4.609, 0.443], [3.249, 3.373, 10.145], [1.293, 7.48, 10.766], [4.476, 3.068, 1.516], [5.581, 9.408, 5.153], [1.915, 0.076, 0.94], [3.821, 6.264, 1.17], [8.901, 10.742, 2.686], [5.198, 1.964, 8.779], [6.839, 10.313, 10.084], [7.662, 7.617, 1.623], [5.55, 9.234, 1.34], [6.998, 1.201, 3.912], [0.919, 4.276, 11.102], [3.443, 9.056, 7.36], [7.943, 6.216, 9.723], [8.174, 9.69, 5.193], [0.668, 6.285, 2.24], [6.657, 10.241, 7.412]], "Si": [[8.227, 4.762, 3.698], [6.36, 5.928, 10.055], [6.893, 9.328, 6.109], [3.587, 5.638, 4.802], [1.668, 3.541, 9.876], [1.799, 9.092, 7.487], [9.134, 5.463, 8.822]]}}, "structure_relaxed_by_dft": {"cubic_cell_side_angstrom": 11.201, "positions_angstrom": {"Al": [[7.304, 2.254, 5.268], [1.22, 7.956, 2.378], [9.902, 1.287, 6.351], [8.4, 6.665, 5.953], [1.218, 0.952, 2.251], [7.473, 3.919, 0.831]], "Hf": [[4.935, 2.528, 10.864], [9.047, 1.452, 2.928], [0.074, 5.943, 4.231], [3.791, 10.45, 1.132], [7.034, 8.685, 0.001], [0.987, 2.204, 4.76], [1.22, 6.393, 9.005], [0.742, 0.599, 8.262], [3.332, 7.597, 10.994]], "La": [[8.7, 10.137, 8.724], [2.435, 4.53, 1.841], [7.065, 3.222, 8.163], [3.096, 9.516, 4.616], [4.563, 2.259, 3.687], [3.535, 3.001, 7.402], [9.79, 6.659, 0.841], [4.74, 7.021, 7.342], [4.698, 10.848, 8.849], [5.725, 6.436, 2.518], [6.752, 10.164, 3.195], [10.02, 2.591, 10.96], [0.226, 9.845, 11.14], [10.552, 9.708, 4.51]], "O": [[1.165, 8.096, 4.123], [1.147, 9.789, 8.793], [2.091, 5.526, 4.233], [7.152, 7.773, 6.65], [0.902, 2.144, 9.619], [10.967, 8.812, 1.905], [4.281, 11.056, 3.024], [10.42, 6.258, 9.294], [8.629, 5.553, 7.279], [2.71, 0.801, 8.029], [9.593, 5.419, 3.14], [3.623, 9.482, 10.492], [10.211, 1.185, 4.642], [2.874, 2.252, 5.375], [10.347, 0.287, 9.789], [9.975, 7.144, 5.305], [4.668, 0.63, 11.176], [1.269, 7.53, 7.415], [1.578, 4.46, 8.532], [8.446, 3.282, 4.345], [10.792, 1.494, 1.82], [4.177, 7.166, 4.728], [0.313, 1.956, 6.766], [6.875, 2.982, 10.564], [5.815, 2.83, 5.948], [7.139, 4.545, 2.501], [8.209, 2.342, 1.411], [1.236, 0.096, 3.795], [9.046, 8.761, 10.634], [6.226, 5.226, 0.288], [5.687, 5.176, 8.744], [1.328, 9.945, 6.179], [10.219, 10.966, 7.13], [7.49, 5.824, 4.687], [3.751, 5.201, 6.35], [1.969, 2.44, 2.863], [2.682, 8.705, 1.731], [3.246, 6.664, 9.231], [0.149, 3.982, 4.689], [9.229, 3.825, 9.018], [4.405, 4.723, 3.718], [5.716, 7.442, 10.183], [8.285, 1.8, 6.667], [9.058, 4.602, 0.435], [3.226, 3.381, 10.186], [1.292, 7.468, 10.768], [4.506, 3.072, 1.517], [5.572, 9.41, 5.134], [1.913, 0.085, 0.929], [3.82, 6.273, 1.185], [8.897, 10.729, 2.7], [5.178, 1.989, 8.773], [6.837, 10.308, 10.11], [7.663, 7.625, 1.638], [5.528, 9.197, 1.33], [6.996, 1.197, 3.903], [0.884, 4.266, 11.12], [3.443, 9.05, 7.354], [7.922, 6.17, 9.71], [8.169, 9.685, 5.205], [0.666, 6.275, 2.221], [6.623, 10.22, 7.42]], "Si": [[8.224, 4.757, 3.691], [6.334, 5.905, 10.039], [6.874, 9.32, 6.105], [3.58, 5.642, 4.788], [1.647, 3.545, 9.892], [1.793, 9.079, 7.461], [9.129, 5.431, 8.813]]}}, "run_times": ["melt and quench on the learned potential PET-MAD-S 1.6 (with VASP's single points, to correct its pressure), 6 runs (98 to 101 atoms): 4,040 to 12,824 s each on 4 vCPUs (AMD EPYC, Intel Xeon).", "r²SCAN+rVV10 relaxation in VASP, 6 runs (98 to 101 atoms): 375 to 1,686 s each on 16 vCPUs (AMD EPYC, Intel Xeon).", "r²SCAN response to a field in VASP, 4 runs (98 to 101 atoms): 1,722 to 3,890 s each on 16 vCPUs (AMD EPYC).", "r²SCAN+rVV10 force constants in VASP, 4 runs (98 to 101 atoms): 681 to 1,300 s each on 16 vCPUs (AMD EPYC, Intel Xeon).", "r²SCAN+rVV10 elastic constants in VASP, 6 runs (98 to 101 atoms): 1,570 to 2,872 s each on 16 vCPUs (AMD EPYC).", "HSE06 levels in VASP, 4 runs (98 to 101 atoms): 264 to 467 s each on 16 vCPUs (AMD EPYC, Intel Xeon).", "r²SCAN optical spectrum in VASP, 4 runs (98 to 101 atoms): 876 to 1,402 s each on 16 vCPUs (AMD EPYC, Intel Xeon)."]}